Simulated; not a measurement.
{"material": "Two layers of GaSe-type In₂SeTe (Se–In–In–Te from the bottom), antiparallel", "series": ["One layer on GaSe-type In₂SeTe (Se–In–In–Te from the bottom), antiparallel, on a common lattice: the upper layer changes", "GaSe-type In₂SeTe (Se–In–In–Te from the bottom) on one layer, antiparallel, on a common lattice: the lower layer changes"], "method": "Plane-wave PAW DFT in VASP, with static nuclei and a dipole correction, for a free-standing stack. It's relaxed in r²SCAN+rVV10 at 380 eV and 9×9 k-points, and again in each of rev-vdW-DF2, optB86b-vdW and LDA, on that method's own lattice. The lattice is the lone layer's. HSE06-D3(BJ) gives single points on the r²SCAN+rVV10 structures, at 380 eV and 9×9 k-points. Levels are generalised Kohn–Sham ones, on the mesh and the lines of symmetry, or for HSE06 on its mesh and at the main method's edges and valleys. Spin–orbit coupling is left out unless it's named, and starts with spin were tried in r²SCAN+rVV10. Each layer's type of structure is assumed, and it may never have been made in that form. The whole upper layer is shifted along the cell's long diagonal, and at each shift only its mean place in the plane is held. Each stacking keeps its symmetry, which in the hollows is threefold. Barriers and stresses are read from a Fourier series through those energies and slopes. Real bilayers switch by moving their walls, so the barrier gives no coercive field. The FFT grids are set by hand, so that compared runs share them, and VASP warns wherever one is under its accurate size.", "definitions": "In the eclipsed stacking the facing anions lie over each other, and the hollow ones are a third and two thirds of the cell's long diagonal from it. A stacking's letters are its planes' sites from the bottom, with capitals for the anions and a space between layers. Two layers are parallel if the sites run the same way from the first plane of each to its second. The binding energy is against the layers alone on the same lattice, per area of one interface, and a spacing is between the facing planes of atoms. The potential's step is the electrostatic potential in the vacuum above less that below, and so is positive where the dipole points up. An electron's vacuum level is that much higher below than above. The polarisation is the dipole per area, which is ε₀ times the step. The moved electrons are those that cross the middle of a gap as the layers are put together.", "known_errors": ["Against measurements, r²SCAN+rVV10's mean absolute error, as a share of their mean, is 16% for the steps of BN's and four dichalcogenides' parallel stacks of 2 to 6 layers (chiefly Wang et al., arXiv:2108.07659, and Cao et al., arXiv:2407.20303; 14 values, mostly too low; 18% in changes between like cases, with 13 of 16 the right way; mark met); 2.8% for a BN bilayer's steps up to 1.7 GPa (arXiv:2609.30491; 5 values, mostly too high; 13% in changes between like cases, with 10 of 10 the right way; mark met); 6% for the splittings at K between the layers of WSe₂ (2 values; 36% in changes between like cases, with 1 of 1 the right way; mark met); 7% for bilayers' shear modes (10 values, mostly too low; 29% in changes between like cases, with 4 of 4 the right way; mark met); 6% for their breathing modes (7 values, mostly too low; 48% in changes between like cases, with 5 of 5 the right way; mark met); 51% for a shear wall's width in WS₂ (Weston et al., arXiv:1911.12664, who don't define it; 1 value, too high; mark missed); 0.3% for hexagonal layers' lattice constants, against their bulk crystals' (11 values, mostly too high; 2.2% in changes between like cases, with 53 of 53 the right way; mark met); 1.6% for the distances between layers' middles, against their bulk crystals' (13 values, mostly too high; 3.4% in changes between like cases, with 67 of 67 the right way; mark met). The marks are our own, and were set beforehand.", "Barriers and binding energies weren't checked against measurements. In an early sample of these bilayers, the bridge's energy differs from the RPA's by 6% (40 cases, and 30% at worst) in r²SCAN+rVV10, and by 77% (40 cases, mostly above, and 124% at worst) in HSE06-D3(BJ). Neither the RPA nor HSE06-D3(BJ) has its own spacings, on which that energy depends steeply.", "The LDA has no long-range dispersion. Its binding energies in an early sample of bilayers differ from r²SCAN+rVV10's by 34% (144 cases, mostly below, and 50% at worst).", "In an early sample, Quantum ESPRESSO differs from VASP by 7% (47 cases, mostly below, and at worst −9.9 against +1.9 mV) in the step, and 11% (56 cases, mostly below, and 18% at worst) in the bridge's energy. Each such percentage is the sum of the differences' sizes over the sum of the values'. A later case can differ by more than the sample's worst.", "A Janus layer's own step differs between the codes through Quantum ESPRESSO's potentials, which were made for PBE. In one MoSSe layer its step is 11% under VASP's with PseudoDojo's and 5% over with SG15's, while harder potentials move VASP's by under 2%.", "Band edges and gaps weren't checked against measurements. These methods' gaps, HSE06's included, are usually under a free layer's quasiparticle gap."], "layers_from_the_bottom": [{"layer": "GaSe-type In₂SeTe (Se–In–In–Te from the bottom)", "structure": "of GaSe's type", "r²SCAN+rVV10": {"own_lattice_constant_A": 4.154, "strain_percent": 0.0, "size_of_its_own_step_V": 0.29}}], "symmetry": "The two hollow stackings aren't related by symmetry, so they can differ in energy, and their dipoles needn't be opposite.", "lattice_constant_A": {"r²SCAN+rVV10": 4.154, "rev-vdW-DF2": 4.183, "optB86b-vdW": 4.169, "LDA": 4.097}, "binding_energy_in_the_lower_hollow_meV_per_A2": {"r²SCAN+rVV10": 14.62, "LDA": 11.29}, "stackings": {"first hollow": {"sites": "AbbA BaaB", "spacing_A": {"r²SCAN+rVV10": 3.294, "rev-vdW-DF2": 3.185, "optB86b-vdW": 3.179, "LDA": 3.051}, "potential's_step_mV": {"r²SCAN+rVV10": 504.5, "rev-vdW-DF2": 511.7, "optB86b-vdW": 507.5, "LDA": 450.3, "HSE06-D3(BJ)": 495.0}, "upward_force_left_on_the_upper_layer_eV_per_A_per_cell": {"HSE06-D3(BJ)": -0.109}, "electrons_moved_up_1e12_per_cm2": {"r²SCAN+rVV10": [2.03]}, "shear_mode_of_rigid_layers_per_cm": {"r²SCAN+rVV10": 11.3, "optB86b-vdW": 11.3, "LDA": 12.0}, "breathing_mode_of_rigid_layers_per_cm": {"r²SCAN+rVV10": 21.8, "rev-vdW-DF2": 22.2, "optB86b-vdW": 22.4, "LDA": 24.1}, "gap_eV": {"r²SCAN+rVV10": 1.238, "rev-vdW-DF2": 0.742, "rev-vdW-DF2 with spin–orbit coupling": 0.477, "optB86b-vdW": 0.786, "LDA": 0.811, "HSE06": 1.542}, "valence_and_conduction_edges_against_the_vacuum_above_eV": {"r²SCAN+rVV10": [-5.374, -4.136], "rev-vdW-DF2": [-5.299, -4.557], "rev-vdW-DF2 with spin–orbit coupling": [-4.993, -4.515], "optB86b-vdW": [-5.25, -4.464], "LDA": [-5.273, -4.462], "HSE06": [-5.576, -4.034]}, "their_places": {"r²SCAN+rVV10": ["0.15 of the way from Γ to K, with 60% and 40% on the layers from the bottom", "Γ, with 35% and 65% on the layers from the bottom"], "rev-vdW-DF2 with spin–orbit coupling": ["Γ, with 99% and 1% on the layers from the bottom", "Γ, with 38% and 62% on the layers from the bottom"], "HSE06": ["0.15 of the way from Γ to K, with 60% and 40% on the layers from the bottom", "Γ, with 36% and 64% on the layers from the bottom"]}}, "second hollow": {"sites": "AbbA CbbC", "energy_over_the_first_hollow_meV_per_cell": {"r²SCAN+rVV10": -1.03, "LDA": -12.43, "HSE06-D3(BJ)": -14.84}, "spacing_A": {"r²SCAN+rVV10": 3.208, "rev-vdW-DF2": 3.03, "optB86b-vdW": 3.035, "LDA": 2.866}, "potential's_step_mV": {"r²SCAN+rVV10": 503.3, "rev-vdW-DF2": 493.3, "optB86b-vdW": 489.6, "LDA": 422.6, "HSE06-D3(BJ)": 500.0}, "upward_force_left_on_the_upper_layer_eV_per_A_per_cell": {"HSE06-D3(BJ)": -0.113}, "electrons_moved_up_1e12_per_cm2": {"r²SCAN+rVV10": [2.2]}, "shear_mode_of_rigid_layers_per_cm": {"r²SCAN+rVV10": 12.6, "optB86b-vdW": 14.2, "LDA": 16.2}, "breathing_mode_of_rigid_layers_per_cm": {"r²SCAN+rVV10": 20.2, "rev-vdW-DF2": 20.7, "optB86b-vdW": 20.8, "LDA": 22.2}, "gap_eV": {"r²SCAN+rVV10": 1.195, "rev-vdW-DF2": 0.683, "rev-vdW-DF2 with spin–orbit coupling": 0.51, "optB86b-vdW": 0.75, "LDA": 0.735, "HSE06": 1.5}, "valence_and_conduction_edges_against_the_vacuum_above_eV": {"r²SCAN+rVV10": [-5.335, -4.139], "rev-vdW-DF2": [-5.249, -4.567], "rev-vdW-DF2 with spin–orbit coupling": [-5.035, -4.525], "optB86b-vdW": [-5.224, -4.474], "LDA": [-5.208, -4.473], "HSE06": [-5.53, -4.031]}, "their_places": {"r²SCAN+rVV10": ["0.15 of the way from Γ to K, with 60% and 40% on the layers from the bottom", "Γ, with 33% and 67% on the layers from the bottom"], "rev-vdW-DF2 with spin–orbit coupling": ["Γ, with 99% and 1% on the layers from the bottom", "Γ, with 37% and 63% on the layers from the bottom"], "HSE06": ["0.15 of the way from Γ to K, with 60% and 40% on the layers from the bottom", "Γ, with 34% and 66% on the layers from the bottom"]}}, "bridge": {"sites": "midway between the hollows", "energy_over_the_first_hollow_meV_per_cell": {"r²SCAN+rVV10": 19.45, "LDA": 18.79, "HSE06-D3(BJ)": 25.46}, "spacing_A": {"r²SCAN+rVV10": 3.397, "LDA": 3.137}, "potential's_step_mV": {"r²SCAN+rVV10": 523.1, "LDA": 462.8, "HSE06-D3(BJ)": 516.4}, "upward_force_left_on_the_upper_layer_eV_per_A_per_cell": {"HSE06-D3(BJ)": -0.107}}, "eclipsed": {"sites": "AbbA AccA", "energy_over_the_first_hollow_meV_per_cell": {"r²SCAN+rVV10": 90.76, "LDA": 86.57, "HSE06-D3(BJ)": 146.78}, "spacing_A": {"r²SCAN+rVV10": 4.05, "rev-vdW-DF2": 3.943, "optB86b-vdW": 3.926, "LDA": 3.862}, "potential's_step_mV": {"r²SCAN+rVV10": 580.1, "rev-vdW-DF2": 600.4, "optB86b-vdW": 595.2, "LDA": 546.3, "HSE06-D3(BJ)": 572.5}, "upward_force_left_on_the_upper_layer_eV_per_A_per_cell": {"HSE06-D3(BJ)": -0.088}}}, "sliding_between_the_hollows": {"change_in_the_step_from_the_first_to_the_second_mV": {"r²SCAN+rVV10": -1.2, "rev-vdW-DF2": -18.4, "optB86b-vdW": -17.9, "LDA": -27.8, "HSE06-D3(BJ)": 5.0}, "half_the_change_in_polarisation_pC_per_m": {"r²SCAN+rVV10": 0.005, "rev-vdW-DF2": 0.082, "optB86b-vdW": 0.079, "LDA": 0.123, "HSE06-D3(BJ)": 0.022}, "methods_agree_on_that_change's_sign": "no", "methods_agree_on_the_lower_hollow": "yes", "barrier_from_the_lower_hollow_meV_per_cell": {"r²SCAN+rVV10": 20.51, "LDA": 31.22}, "barrier_from_the_lower_hollow_meV_per_A2": {"r²SCAN+rVV10": 1.372, "LDA": 2.148}, "barrier_from_the_higher_hollow_meV_per_cell": {"r²SCAN+rVV10": 19.48, "LDA": 18.79}, "largest_shear_stress_out_of_the_lower_hollow_MPa": {"r²SCAN+rVV10": 302.0, "LDA": 478.0}}, "r²SCAN+rVV10_along_the_long_diagonal": {"shift_from_the_eclipsed_stacking_A": [0.0, 1.199, 2.398, 2.998, 3.598, 4.197, 4.797, 5.996], "energy_meV_per_cell": [90.76, 57.51, 0.0, 10.56, 19.45, 11.25, -1.03, 58.9], "spacing_A": [4.05, 3.711, 3.294, 3.355, 3.397, 3.309, 3.208, 3.713], "potential's_step_mV": [580.1, 555.6, 504.5, 514.7, 523.1, 515.2, 503.3, 556.7]}, "r²SCAN+rVV10_structure_in_the_second_hollow": {"cell_A": [[3.5976, -2.0771, 0.0], [3.5976, 2.0771, 0.0], [0.0, 0.0, 29.0]], "fractional_positions": {"Se": "0.0000 0.0000 0.2568; 0.6667 0.6667 0.5553", "In": "0.3333 0.3333 0.2981; 0.3333 0.3333 0.3941; 0.3333 0.3333 0.5966; 0.3333 0.3333 0.6927", "Te": "0.0000 0.0000 0.4447; 0.6667 0.6667 0.7433"}}, "run_times": ["r²SCAN+rVV10 relaxation in VASP, 6 runs (4 to 8 atoms): 108 to 3,338 s each on 8 vCPUs (AMD EPYC, Intel Xeon).", "r²SCAN+rVV10 relaxation in VASP, 5 runs (8 atoms): 636 to 769 s each on 16 vCPUs (AMD EPYC, Intel Xeon).", "r²SCAN+rVV10 single point and bands in VASP, 2 runs (8 atoms): 316 to 343 s each on 16 vCPUs (AMD EPYC).", "r²SCAN+rVV10 single points in VASP, 2 runs (8 atoms): 1,000 to 1,092 s each on 8 vCPUs (AMD EPYC).", "rev-vdW-DF2 relaxation in VASP, 10 runs (4 to 8 atoms): 61 to 445 s each on 8 vCPUs (AMD EPYC, Intel Xeon).", "rev-vdW-DF2 single point and bands in VASP, 2 runs (8 atoms): 202 to 213 s each on 16 vCPUs (AMD EPYC).", "rev-vdW-DF2 single point and bands with spin–orbit coupling in VASP, 2 runs (8 atoms): 534 to 951 s each on 32 vCPUs (AMD EPYC).", "rev-vdW-DF2 single points in VASP, 2 runs (8 atoms): 385 to 665 s each on 8 vCPUs (AMD EPYC, Intel Xeon).", "optB86b-vdW relaxation in VASP, 10 runs (4 to 8 atoms): 92 to 681 s each on 8 vCPUs (AMD EPYC).", "optB86b-vdW single point and bands in VASP, 2 runs (8 atoms): 173 to 222 s each on 16 vCPUs (AMD EPYC).", "optB86b-vdW single points in VASP, 2 runs (8 atoms): 397 to 586 s each on 8 vCPUs (AMD EPYC).", "LDA relaxation in VASP, 10 runs (4 to 8 atoms): 31 to 462 s each on 8 vCPUs (AMD EPYC, Intel Xeon).", "LDA single point and bands in VASP, 2 runs (8 atoms): 104 to 112 s each on 16 vCPUs (AMD EPYC, Intel Xeon).", "LDA single points in VASP, 2 runs (8 atoms): 261 to 532 s each on 8 vCPUs (AMD EPYC, Intel Xeon).", "HSE06-D3(BJ) single point in VASP, 4 runs (8 atoms): 1,454 to 5,814 s each on 32 vCPUs (AMD EPYC, Intel Xeon).", "r²SCAN+rVV10 single points with spin in VASP, 2 runs (8 atoms): 972 to 1,403 s each on 8 vCPUs (AMD EPYC).", "r²SCAN+rVV10 single points of the layers, together and alone, in VASP, 2 runs (8 atoms): 308 to 654 s each on 8 vCPUs (AMD EPYC).", "r²SCAN+rVV10 relaxation in VASP (8 atoms): 531 s on 32 vCPUs (AMD EPYC)."]}